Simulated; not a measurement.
{"formula": "GeAsSe", "space_group": "C2/m", "property": "point defect", "of": {"defect": "Cl on Se's site"}, "method": {"name": "r²SCAN+rVV10 supercell at one k-point, searched from several starting structures in PBEsol, corrected for its size, and set against HSE06's band edges", "program": "VASP 6.6.1, with our DFT code for the band edges and the permittivity, and pydefect 0.10.1 for the correction", "known_error": "Twenty donors' levels were 0.15 eV from measured ones on average, but the seven deeper than 0.1 eV were 0.4 off and the worst 1.4; formation energies were 0.5 eV off for Schottky and Frenkel pairs, nearly all in halides, and a like calculation of neutral oxygen vacancies was 0.8 eV off."}, "notes": ["Charges from +1 to −1 were calculated, in a supercell of 48 atoms whose images lie 10.2 Å apart. There, at one mean-value k-point, away from Γ, VASP relaxed nine defect structures with PBEsol, and then, with r²SCAN+rVV10, the best at each charge that the defect held. A relaxation stops, often at its first step in the second functional, once it is predicted to gain under 4 meV more in the first or 8 meV in the second, and that gain is counted. One that runs out of steps may have up to 50 meV left. The size correction (after Kumagai and Oba) uses a static permittivity of 8.3 to 14.9 by axis.", "Cl₂ is taken as no richer than at 1000 K and 1 bar, and all else is at 0 K.", "Only the nearest neighbours are listed, so longer bonds may be left out."], "caution": "Some of these results are doubtful; see the notes after them.", "values": {"host_band_gap_eV": 1.08, "stable_charges": [1, -1], "further_charges_may_be_stable": true, "transition_levels": [{"charges": "+1/-1", "above_valence_band_eV": 0.62, "below_conduction_band_eV": 0.46}], "formation_energy_with_fermi_level_at_valence_band_top_eV": {"+1": 0.58, "0": 1.25, "-1": 1.81}, "formation_energy_with_fermi_level_in_mid_gap_eV": 1.12, "growth_for_these_energies": {"favours_the_defect": "most", "chemical_potentials_from_elements_at_0_K_eV": {"Cl": -1.43, "Se": -0.42}, "in_equilibrium_with": ["the phases into which the crystal would decompose, in its place", "solid GeAs₂ from the Materials Project", "solid GeCl₄ from the Materials Project", "solid GeSe from Alexandria"]}, "capture_of_a_carrier": {"charge_before": -1, "captures": "hole", "zero_phonon_line_eV": 0.56, "relaxation_energy_eV": 0.1, "mean_phonon_energy_meV": 26, "huang_rhys_factor": null, "classical_barrier_to_nonradiative_capture_eV": 0.53, "emission_peak_if_radiative_eV": 0.46, "emission_width_at_300_K_eV": 0.18}}, "structure": {"cell": {"a": 11.511, "b": 3.84, "c": 6.773, "beta": 93.78}, "sites": [["Ge", "4i", 0.0514, 0, 0.2916], ["As", "4i", 0.4003, 0, 0.9192], ["Se", "4i", 0.1454, 0, 0.6151]], "relaxed_in": "r²SCAN+rVV10", "starting_structure": "a calculated one from the Alexandria database"}, "ground_state": {"method": "r²SCAN+rVV10", "program": "our DFT code", "energy_above_hull_meV_per_atom": 59, "magnetic_order": "none"}, "notes_on_the_results": {"notes": ["Aligned by the mean electrostatic potential, HSE06's valence-band top lies 0.22 eV below r²SCAN+rVV10's, and its conduction-band bottom 0.20 eV above r²SCAN+rVV10's, whose gap is 0.66 eV with the supercell's settings. Unless it is said below, a deep level stays put while those edges move, so its depth changes by that edge's shift.", "The level (+1/−1) takes more than one electron at once, but there the charge 0 lies 0.06 eV higher, so near that a negative U isn't shown.", "At a charge of +1, it has 2 Ge at 2.40 Å, where Se had 2 Ge at 2.38 Å. At a charge of −1, it has 1 Ge at 2.21 Å, where Se had 2 Ge at 2.38 Å (of which 1 Ge is now 3.87 Å away), and one Ge atom has moved 1.5 Å away from the defect's site.", "These energies put the crystal 36 meV per atom above its competing phases of other formulas, so it is taken as level with them, which narrows the chemical potentials' range or fixes them.", "At a charge of −1 the defect can capture a hole from the valence-band top, which frees 0.56 eV. The atoms then move, by 11.1 amu^½ Å in mass-weighted distance, and give 0.10 eV to phonons, so the emission peaks at 0.46 eV. By the forces that set off that motion, the phonons' mean energy is 26 meV, and so the Huang–Rhys factor is 3.9. That makes the band 0.12 eV wide at half its height in the cold, and 0.18 eV at 300 K. The two states' parabolas cross 0.53 eV up, which is the classical barrier to capture without light. Any error in HSE06's gap passes into these energies. This capture is at the level (0/−1), 0.56 eV above the valence-band top and 0.52 eV below the conduction-band bottom. That isn't among the levels above, since the state at a charge of 0 misses being stable by 0.06 eV where it comes nearest. In that state, with one unpaired electron and 58% of the atoms' spin on five Ge, two As and one Se, it has 2 Ge at 2.41 to 2.44 Å, where Se had 2 Ge at 2.38 Å, and lies 0.4 Å off the site. Stiff modes rule the phonons' mean energy, and far softer ones the atoms' motion, so that Huang–Rhys factor can't be trusted. In our tests in GaN, this method's emission peaks were 0.15 to 0.9 eV too low.", "The remaining notes are on the crystal's structure and ground state.", "The crystal lies 59 meV per atom above another structure of this formula, a measured one (COD 1524563) in space group Pnna.", "At its size, the gap in r²SCAN+rVV10 is typically 20 to 40% too narrow, by our tests, and can be under half the real one."]}, "run_times": {"this_property": ["Our DFT code, r²SCAN single point, 2 runs (6 atoms): 5 s (60 k-points) and 12 s (288 k-points) on 4 vCPUs (AMD EPYC).", "Our DFT code, r²SCAN single point with band energies (6 atoms, 162 k-points, bands at 235 k-points): 8 s on 16 vCPUs (AMD EPYC).", "Our DFT code, r²SCAN single point with band energies, 3 runs (6 atoms): from 8 s (162 k-points, bands at 15 k-points) to 12 s (162 k-points, bands at 50 k-points) on 4 vCPUs (AMD EPYC), summing to 30 s.", "Our DFT code, HSE06 single point with band energies (6 atoms, 108 k-points, bands at 6 k-points): 99 s on 16 vCPUs (AMD EPYC).", "Our DFT code, r²SCAN DFPT Γ-point phonons, permittivity and Born charges with their ground state (6 atoms, 288 k-points, further k-points of its own for the field's response): 87 s on 16 vCPUs (AMD EPYC).", "pydefect, finite-size charge corrections, 9 runs: 2 to 3 s each on 4 vCPUs (AMD EPYC), summing to 26 s.", "Its runs, timed or not, include those on the perfect crystal, and any on an element, but not those behind its hull of competing phases."]}}